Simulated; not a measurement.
{"formula": "CaAl2B28", "space_group": "P1", "property": "band gap under pressure", "method": {"name": "r²SCAN, from cells of slightly less and more volume with the shape and atoms relaxed, at 0 K", "program": "dft", "known_error": "In our tests of r²SCAN on nine mostly stiff crystals without moments, the gap's dE/d ln V was on average 1.0 eV from the measured one and its dE/dP 7 meV per GPa, though a soft crystal's error per GPa can be many times that."}, "caution": "Some of these results are doubtful; see the notes after them.", "structure": {"cell": {"a": 7.219, "b": 7.221, "c": 10.951, "alpha": 103.19, "beta": 101, "gamma": 111.19}, "sites": [["Ca", "1a", -0.001, 0.001, 0.0027], ["Ca", "1a", 0.2029, 0.4708, 0.2692], ["Al", "1a", 0.5594, 0.1821, 0.6188], ["Al", "1a", 0.5858, 0.4742, 0.8871], ["Al", "1a", 0.6202, 0.7693, 0.153], ["Al", "1a", 0.9386, 0.5248, 0.5815], ["B", "1a", 0.1976, 0.6002, 0.7769], ["B", "1a", 0.1992, 0.2538, 0.4367], ["B", "1a", 0.1993, 0.0945, 0.2757], ["B", "1a", 0.2009, 0.7591, 0.9365], ["B", "1a", 0.2181, 0.1121, 0.5499], ["B", "1a", 0.218, 0.3615, 0.7995], ["B", "1a", 0.2229, 0.615, 0.0527], ["B", "1a", 0.2283, 0.8652, 0.3008], ["B", "1a", 0.2301, 0.3697, 0.9679], ["B", "1a", 0.2387, 0.8718, 0.4673], ["B", "1a", 0.3502, 0.61, 0.9299], ["B", "1a", 0.3564, 0.1122, 0.4258], ["B", "1a", 0.3665, 0.2794, 0.7102], ["B", "1a", 0.3683, 0.6792, 0.6808], ["B", "1a", 0.3722, 0.5211, 0.5263], ["B", "1a", 0.3755, 0.0217, 0.0265], ["B", "1a", 0.3771, 0.1821, 0.1865], ["B", "1a", 0.3782, 0.7884, 0.2145], ["B", "1a", 0.3997, 0.2849, 0.0525], ["B", "1a", 0.4057, 0.7887, 0.551], ["B", "1a", 0.5111, 0.5193, 0.6792], ["B", "1a", 0.5129, 0.0218, 0.1824], ["B", "1a", 0.5584, 0.19, 0.9691], ["B", "1a", 0.5612, 0.9415, 0.7215], ["B", "1a", 0.5627, 0.4445, 0.2221], ["B", "1a", 0.567, 0.6973, 0.4708], ["B", "1a", 0.5668, 0.1792, 0.8095], ["B", "1a", 0.5755, 0.6892, 0.314], ["B", "1a", 0.6158, 0.7812, 0.9607], ["B", "1a", 0.6266, 0.7729, 0.8007], ["B", "1a", 0.6286, 0.0248, 0.0509], ["B", "1a", 0.6279, 0.5267, 0.5514], ["B", "1a", 0.6322, 0.2879, 0.4614], ["B", "1a", 0.6335, 0.2752, 0.3023], ["B", "1a", 0.6774, 0.4439, 0.0928], ["B", "1a", 0.6875, 0.9495, 0.5919], ["B", "1a", 0.7915, 0.1799, 0.2203], ["B", "1a", 0.792, 0.6859, 0.7218], ["B", "1a", 0.8205, 0.6796, 0.0622], ["B", "1a", 0.8182, 0.4449, 0.2459], ["B", "1a", 0.8169, 0.2842, 0.0856], ["B", "1a", 0.8251, 0.1905, 0.5585], ["B", "1a", 0.8205, 0.9488, 0.7466], ["B", "1a", 0.8231, 0.7889, 0.5892], ["B", "1a", 0.8378, 0.3582, 0.8423], ["B", "1a", 0.8415, 0.8555, 0.3467], ["B", "1a", 0.9623, 0.6011, 0.8063], ["B", "1a", 0.9606, 0.0951, 0.305], ["B", "1a", 0.9711, 0.1025, 0.4724], ["B", "1a", 0.9724, 0.6033, 0.9723], ["B", "1a", 0.9722, 0.3529, 0.7235], ["B", "1a", 0.9762, 0.853, 0.2239], ["B", "1a", 0.9922, 0.2121, 0.8363], ["B", "1a", 0.9927, 0.3721, 0.9951], ["B", "1a", 0.9968, 0.7099, 0.3366], ["B", "1a", 1.0004, 0.864, 0.4958]], "relaxed_in": "r²SCAN", "starting_structure": "a guess, made by putting other elements into another crystal's structure, and relaxing or resizing it with learned potentials"}, "values": {"gap_slope_with_pressure_meV_per_GPa": -1.4, "gap_slope_with_log_volume_eV": 0.26, "least_direct_gap_slope_with_log_volume_eV": null, "hydrostatic_bulk_modulus_GPa": 192}, "ground_state": {"method": "r²SCAN", "program": "dft", "energy_above_hull_meV_per_atom": 0, "band_gap_eV": 0.97, "magnetic_order": "none"}, "notes_on_the_results": {"notes": ["With 2% less and more volume (steps of 0.02 in ln V), and the shape and atoms relaxed, the pressure changes by +4.00 and −3.69 GPa, which is a bulk modulus of 192 GPa. Each 1% of volume changes a by 0.34%, b by 0.36% and c by 0.31%, and the angles too.", "The r²SCAN gap changes by −3 meV when squeezed and by +7 meV when stretched, so dE/d ln V is 0.26 eV and dE/dP is −1.4 meV per GPa. The two sides differ, so that slope is rough.", "The least direct gap is given no slope, since the cell folds the bands of a smaller one.", "A slope of under 1 eV in the volume is within the method's error, so even its sign is unsure.", "The remaining notes are on the crystal's structure and ground state.", "At its size, the gap in r²SCAN is typically 20 to 40% too narrow, by our tests, and can be under half the real one."]}, "run_times": {"this_property": ["r²SCAN relaxation in a fixed cell, 9 runs (62 atoms, 100 k-points): from 46 s (2 steps) to 2.9 min (5 steps) on 16 vCPUs, summing to 16 min.", "r²SCAN single point with band energies, 3 runs (62 atoms, bands at 54 k-points): from 22 s (18 k-points) to 30 s (24 k-points) on 16 vCPUs (AMD EPYC), summing to 81 s.", "Together these used 4.6 vCPU-hours."]}}